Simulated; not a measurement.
{"formula": "CdO", "space_group": "I4/m", "property": "relaxed structure and formation energy", "method": {"name": "r²SCAN", "program": "dft", "known_error": "On oxides and halides in our tests, it missed measured formation enthalpies by 0.07 eV per atom and volumes by 1% on average. Its competing phases and elements may have used any of our builds. Put on one zero, their energies agreed within 0.13 meV per atom in nine of ten, but about one magnetic run in fifty ended in another state."}, "notes": ["A learned potential took the relaxation's first steps, and DFT finished it. No distortion of lower symmetry was looked for, except any that an order of spins or orbitals brings, so the crystal may be unstable against one.", "The hull is built from a list of measured and predicted phases of these elements, in the same method. Most of those were relaxed by a learned potential and then loosely by DFT, which in a few left the potential's cell as it was.", "The formation energy is relative to hcp Cd and O₂ molecules.", "The gap of an oxide of Zn, Cd, In or tetravalent Sn in r²SCAN is often half the real one."], "caution": "Some of these results are doubtful; see the notes after them.", "values": {"formation_energy_eV_per_atom": -1.086, "energy_above_hull_meV_per_atom": 171, "cohesive_energy_eV_per_atom": 3.04, "band_gap_eV": 0.62, "gap_is_direct": false, "least_direct_gap_eV": 0.63, "density_g_per_cm3": 5.52, "volume_Å3_per_atom": 19.32, "magnetic_order": "none", "dimensions_of_bonding": 3, "is_polar": false, "nearest_neighbours_Å": {"Cd–O": 2.12}, "neighbours": {"Cd": "4 O (1 at 2.12, 2 at 2.22 and 1 at 2.23 Å) [CdO₄, with angles of 87, 113, 115 and 138°]", "O": "4 Cd (1 at 2.12, 2 at 2.22 and 1 at 2.23 Å)"}, "shortest_distances_of_other_pairs_Å": {"Cd–Cd": 3.23}, "lowest_mixture_of_other_formulas": [{"formula": "Cd4O3", "space_group": "R-3m", "share_of_atoms": 0.7, "formation_energy_eV_per_atom": -1.024, "structure_is_from": "Alexandria"}, {"formula": "CdO2", "space_group": "Pa-3", "share_of_atoms": 0.3, "formation_energy_eV_per_atom": -0.67, "structure_is_from": "the Materials Project"}], "energy_above_that_mixture_meV_per_atom": -168}, "measured": ["Measured on CdO (rocksalt, Fm-3m): cohesive energy 3.2 eV per atom.", "Measured on CdO (rock-salt, Fm-3m): density 8.15 g/cm³.", "Measured on CdO (cubic, Fm-3m): density 8.192 g/cm³.", "Measured on CdO (Fm-3m): density 8.15 g/cm³ (293 K, crystalline).", "Measured on CdO (monteponite, Fm-3m): formation enthalpy -258.35 kJ/mol.", "Measured on CdO (cubic, Fm-3m): formation enthalpy -254.6 kJ/mol (293 K).", "Measured on CdO (cubic, Fm-3m): formation enthalpy -60.86 kcal/mol (298 K).", "Measured on CdO (phase not stated): optical gap 2.1 eV (table mostly from optical gaps).", "Measured on CdO (Fm-3m): optical gap 2.5 eV.", "Measured on CdO (phase not stated): smallest direct gap 2.28 eV (100 K, thermoreflectance).", "Measured on CdO (rocksalt, Fm-3m): smallest direct gap 2.3 eV (optical band gap).", "Measured on CdO (Fm-3m): volume 12.95 Å³/atom (diffraction).", "Measured on CdO (Fm-3m): volume 12.94 Å³/atom (diffraction)."], "structure": {"cell": {"a": 9.066, "c": 3.76}, "sites": [["Cd", "8h", 0.1108, 0.289, 0], ["O", "8h", 0.1231, 0.7078, 0]], "relaxed_in": "r²SCAN", "before_relaxation": {"source": "a calculated one from the Alexandria database", "space_group": "I4/m", "cell": {"a": 9.237, "c": 3.796}, "sites": [["Cd", "8h", 0.1106, 0.2882, 0], ["O", "8h", 0.1226, 0.7089, 0]]}}, "notes_on_the_results": {"notes": ["With a gap as narrow as this crystal's, r²SCAN can put the wrong valley lowest, as it does in Ge.", "Through its 4 O, Cd shares edges with 2 Cd, and corners with 8 Cd (Cd–O–Cd 111 to 132°).", "The crystal lies 171 meV per atom above another structure of this formula, a measured one (COD 9006671) in space group Fm-3m. That structure has a formation energy of −1.257 eV per atom and 13.0 Å³ per atom, and is listed with 2 atoms in its primitive cell. On its own mesh of k-points, that structure's gap is 0.1 eV in r²SCAN (a full calculation, which looks between those k-points, may find it up to 1 eV narrower, or closed).", "No moments survive from a start with parallel spins.", "The band gap is indirect, from the zone-boundary point k = (1, 0, 0) to Γ. The least direct gap lies at Γ. Here k is in the reciprocal axes of the conventional cell."]}, "run_times": {"relaxation_and_ground_state": ["The learned potential PET-MAD, first guess at the structure, which DFT may not use (8 atoms): 10 s on 4 vCPUs (Intel Xeon).", "r²SCAN single point, 3 runs (8 atoms): from 13 s (81 k-points, spin-polarised) to 17 s (320 k-points) on 4 vCPUs (Intel Xeon), summing to 46 s.", "r²SCAN relaxation (8 atoms, 160 k-points, 5 steps): 19 s on 4 vCPUs (Intel Xeon).", "r²SCAN single point with band energies (8 atoms, 160 k-points, bands at 166 k-points): 4 s on 16 vCPUs (AMD EPYC).", "r²SCAN single point with band energies (8 atoms, 160 k-points, bands at 12 k-points): 12 s on 4 vCPUs (Intel Xeon).", "Together these used 6.9 vCPU-minutes."]}}